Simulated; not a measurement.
{"formula": "Co2O3F", "space_group": "Cmce", "property": "electric field gradients and quadrupole couplings", "method": {"name": "r²SCAN+U (U = 2.3 eV on Co)", "program": "dft", "known_error": "In our tests on 74 crystals, none a known magnet or with a U, 83 quadrupole couplings lay typically 10% from the measured ones, but small ones can be far off, and in four salts with nearly degenerate d orbitals Fe's Mössbauer splittings were mostly 1.6 to 3 times too large."}, "notes": ["The gradients are for atoms at rest. Vzz is the tensor's principal value of largest size. A coupling is the size of eQVzz/h, for the isotope's tabulated quadrupole moment Q (Stone, IAEA, INDC(NDS)-0833, 2021). A site's number counts its element's sites in the structure's order.", "The gradients are those of the magnetic state, whose order, uneven filling of the orbitals or slight distortion can give a site a gradient or an asymmetry that the structure's symmetry forbids. Where it makes a site's atoms differ, the largest is given. An NQR line leaves out the hyperfine field of that order, which would split it.", "The remaining notes are on the crystal's structure and ground state.", "In our tests on oxides, the gap in r²SCAN with a U missed measured ones by 0.5 eV on average, and was about as often too wide as too narrow.", "r²SCAN+U can choose the wrong magnetic order, or give one to a crystal that really has none."], "caution": "The crystal's structure or ground state is in some doubt; see the notes after the results.", "values": {"sites": {"Co1": {"Vzz_1e21_V_per_m2": 6.01, "asymmetry": 0.21, "Vzz_axis": "along b (towards a neighbouring O)", "isotope": "59Co", "quadrupole_coupling_size_MHz": 61.0, "highest_NQR_line_MHz": 13.0}, "Co2": {"Vzz_1e21_V_per_m2": 18.9, "asymmetry": 0.11, "Vzz_axis": "along c (along its bonds to F and O)", "isotope": "59Co", "quadrupole_coupling_size_MHz": 192, "highest_NQR_line_MHz": 41.0}, "O1": {"Vzz_1e21_V_per_m2": -6.5, "asymmetry": 0.54, "isotope": "17O", "quadrupole_coupling_size_MHz": 4.02, "highest_NQR_line_MHz": 1.15}, "O2": {"Vzz_1e21_V_per_m2": -5.93, "asymmetry": 0.71, "isotope": "17O", "quadrupole_coupling_size_MHz": 3.67, "highest_NQR_line_MHz": 1.02}, "O3": {"Vzz_1e21_V_per_m2": -10.0, "asymmetry": 0.03, "isotope": "17O", "quadrupole_coupling_size_MHz": 6.2, "highest_NQR_line_MHz": 1.86}, "F": {"Vzz_1e21_V_per_m2": -9.64, "asymmetry": 0.64}}}, "structure": {"cell": {"a": 6.055, "b": 11.972, "c": 6.461}, "sites": [["Co", "8e", 0.25, 0.1245, 0.25], ["Co", "8f", 0, 0.1256, 0.715], ["O", "8e", 0.25, 0.2707, 0.25], ["O", "8e", 0.25, 0.4784, 0.25], ["O", "8f", 0, 0.1238, 0.4299], ["F", "8f", 0, 0.1255, 0.0304]], "relaxed_in": "r²SCAN+U (U = 2.3 eV on Co)", "starting_structure": "a calculated one from the Materials Project"}, "ground_state": {"method": "r²SCAN+U", "program": "dft", "energy_above_hull_meV_per_atom": 179, "magnetic_order": "antiferromagnetic", "kind_of_order_is_decided_in_this_method": false}, "notes_on_the_results": {"notes": ["By Löwdin's projections, Co1's d orbitals hold 6.95 electrons, and dxy + dx²−y² − (dxz + dyz)/2 − dz² is +0.61, with z along the axis of Vzz; Co2's d orbitals hold 6.87 electrons, and dxy + dx²−y² − (dxz + dyz)/2 − dz² is +0.66, with z along the axis of Vzz. These counts move charge from anions to cations, so they compare only between sites with like neighbours, and to about 0.03 electron. A positive imbalance makes Vzz more positive, but uneven p orbitals, which aren't counted, often outweigh it.", "The remaining notes are on the crystal's structure and ground state.", "Another structure of this formula, one from the Materials Project in space group C2/m, lies 9 meV per atom below the crystal.", "The electrons with a U may settle in several states, and this is the lowest that a search found in this cell."]}, "run_times": {"this_property": ["r²SCAN+U single point with electric field gradients (24 atoms, 180 k-points, spin-polarised): 58 s on 16 vCPUs (AMD EPYC).", "r²SCAN+U single point (24 atoms, 180 k-points, spin-polarised): 77 s on 16 vCPUs (AMD EPYC).", "Together these used 36 vCPU-minutes."]}}